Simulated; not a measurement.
{"material": "amorphous Zn₀.₉Mg₀.₁O₁ on GaN", "family": "amorphous insulators on GaN and silicon carbide", "design": {"channel": "GaN", "host": "Zn", "guest": "Mg", "share": 0.1, "nitrogen": 0}, "what": "one cell of amorphous Zn₀.₉Mg₀.₁O₁", "formula": "Mg7Zn63O70", "method": "Quenched from the melt with the learned potential PET-MAD, which also gave the vibrations, and relaxed with its cell in r²SCAN (our DFT code). The gap with vibrations is from one snapshot, so its difference from the gap at rest is noisy. A gap is at Γ. It passes over one filled level for every 20 anions, and up to as many empty ones that are spread over fewer than ten atoms. The optical permittivity is from r²SCAN in VASP.", "check_against_measurements": {"summary": "Barriers for holes were compared with 18 photoemission values from three groups, mostly of simple oxides on GaN. A change of insulator within one group's values was 0.63 eV off, against 1.03 eV for predicting no change, but among the metal oxides alone it was hardly better than predicting no change. Barriers for electrons failed the same check (1.6 eV off, no better than no change), and oxynitrides, the interface's own dipole and the other properties are unchecked.", "properties": {"barrier for holes": {"bar": "missed, with an error in a change of 0.63 eV, where 0.5 was allowed and predicting no change gives 1.03", "least_change_taken_as_resolved": "0.65 eV"}}, "failed": {"barrier for electrons": "an error in a change of 1.63 eV, against a bar of 0.50 and 1.60 for predicting no change"}}, "known_limit": "Against 12 measured cases on GaN and SiC, ten of this method's conduction edges were within about 0.8 eV, as often high as low. MgO's was about 3 eV too low, and that of an oxide of Al and Ti 1.5 eV too high. So a change in the barrier for electrons between insulators was no better than predicting none.", "caveats": ["By our own rule, a cell is partly crystallised if its cations' strongest Bragg peak is over half a perfect crystal's. Glassy ones have 0.15 to 0.4 of it, and some lie between.", "The hybrid's gaps of these glasses can miss those of real films by about 2 eV either way. Silica's is 9.9 eV against a measured 8.9 (Afanas'ev and Stesmans, 2000), and MgO's barriers on GaN are 2.3 eV for holes and 0.1 for electrons, against a measured 1.2 and 2.8 (Supardan and colleagues, 2019)."], "quench_ps": 15.6, "partly_crystallised": false, "density_g_cm3": 5.256, "optical_permittivity_zz": 4.358, "gap_ev": {"r2scan": 1.372, "hse06": 2.568, "dielectric_dependent_pbe0": 3.09, "dielectric_dependent_pbe0_with_vibrations": 2.797}, "cations": {"Mg": {"anions_around": 4.571, "median_bond_angstrom": 1.993}, "Zn": {"anions_around": 4.016, "median_bond_angstrom": 1.983}}, "largest_force_left_ev_angstrom": 0.033, "structure_from_learned_potential": {"lattice_angstrom": [[12.153, 0.0, 0.0], [0.0, 12.153, 0.0], [0.0, 0.0, 12.153]], "sites_fractional": [["O", 0.924, 0.029, 0.0421], ["O", 0.9653, 0.9277, 0.5472], ["O", 0.8985, 0.7623, 0.3764], ["Zn", 0.6405, 0.9499, 0.3217], ["O", 0.1455, 0.0833, 0.3616], ["Zn", 0.3783, 0.6925, 0.6446], ["O", 0.1185, 0.29, 0.4644], ["O", 0.7611, 0.2031, 0.1015], ["O", 0.7131, 0.4481, 0.96], ["O", 0.7476, 0.6246, 0.5601], ["Zn", 0.0603, 0.046, 0.1265], ["O", 0.4255, 0.1854, 0.8301], ["Zn", 0.8264, 0.0039, 0.5267], ["Zn", 0.0286, 0.722, 0.2751], ["Mg", 0.9826, 0.4567, 0.669], ["Zn", 0.8072, 0.1922, 0.6671], ["Zn", 0.7172, 0.7499, 0.2017], ["Zn", 0.4218, 0.0193, 0.8294], ["Zn", 0.6288, 0.5465, 0.8709], ["Zn", 0.7555, 0.5184, 0.1357], ["Zn", 0.6464, 0.4255, 0.3335], ["Zn", 0.2903, 0.4445, 0.0273], ["Zn", 0.3343, 0.5764, 0.3067], ["O", 0.5382, 0.5078, 0.7401], ["Zn", 0.5798, 0.9685, 0.0278], ["Zn", 0.4326, 0.1897, 0.0024], ["Zn", 0.383, 0.9724, 0.3915], ["O", 0.5238, 0.7388, 0.6024], ["Zn", 0.9968, 0.0066, 0.6876], ["O", 0.9118, 0.3011, 0.9276], ["Zn", 0.613, 0.1809, 0.2114], ["Zn", 0.2533, 0.459, 0.7046], ["O", 0.2127, 0.4899, 0.3559], ["O", 0.659, 0.2543, 0.3457], ["O", 0.8962, 0.1032, 0.7739], ["O", 0.1739, 0.9631, 0.0401], ["Zn", 0.6073, 0.6031, 0.6331], ["O", 0.7677, 0.3002, 0.5555], ["O", 0.7017, 0.213, 0.8017], ["Zn", 0.9811, 0.4174, 0.0255], ["O", 0.5289, 0.9503, 0.4455], ["O", 0.6153, 0.0228, 0.1796], ["Zn", 0.9209, 0.6603, 0.0204], ["O", 0.8347, 0.49, 0.7214], ["O", 0.3939, 0.331, 0.4722], ["O", 0.0295, 0.7364, 0.1096], ["O", 0.4098, 0.7259, 0.8147], ["O", 0.6144, 0.4514, 0.1786], ["O", 0.3039, 0.2856, 0.002], ["O", 0.7191, 0.042, 0.6313], ["Zn", 0.7725, 0.0332, 0.1088], ["Zn", 0.9524, 0.3012, 0.5083], ["Zn", 0.4548, 0.4667, 0.5371], ["Zn", 0.0578, 0.0517, 0.4841], ["O", 0.2394, 0.7725, 0.6513], ["O", 0.7652, 0.5351, 0.3191], ["Zn", 0.7771, 0.4614, 0.5617], ["Zn", 0.7685, 0.6688, 0.406], ["Zn", 0.8998, 0.4498, 0.3097], ["O", 0.7629, 0.6655, 0.078], ["Mg", 0.7241, 0.7616, 0.9473], ["Mg", 0.1573, 0.0166, 0.887], ["Zn", 0.1243, 0.5659, 0.8797], ["O", 0.648, 0.7764, 0.3397], ["Zn", 0.5661, 0.0179, 0.5867], ["Zn", 0.1527, 0.2517, 0.0435], ["O", 0.5007, 0.5826, 0.9737], ["O", 0.1336, 0.4201, 0.0738], ["O", 0.5771, 0.8259, 0.9574], ["Mg", 0.2333, 0.7634, 0.4602], ["Mg", 0.8795, 0.9108, 0.3127], ["O", 0.3403, 0.5441, 0.6029], ["O", 0.2664, 0.2992, 0.6906], ["O", 0.3276, 0.7862, 0.0768], ["Zn", 0.9362, 0.8696, 0.0937], ["Zn", 0.8911, 0.9816, 0.8944], ["O", 0.1381, 0.1787, 0.893], ["Zn", 0.1647, 0.9404, 0.3017], ["Zn", 0.4918, 0.5123, 0.1131], ["O", 0.2746, 0.9179, 0.4863], ["O", 0.1128, 0.5291, 0.7196], ["O", 0.9462, 0.4636, 0.5071], ["O", 0.344, 0.5228, 0.159], ["O", 0.1358, 0.0722, 0.6301], ["O", 0.5996, 0.4463, 0.4889], ["Zn", 0.6844, 0.0351, 0.7876], ["Zn", 0.8372, 0.4291, 0.8631], ["O", 0.5275, 0.1841, 0.6042], ["Zn", 0.897, 0.2579, 0.1622], ["O", 0.0554, 0.2041, 0.1572], ["O", 0.0167, 0.5591, 0.2839], ["Zn", 0.5572, 0.2259, 0.7611], ["Zn", 0.6134, 0.2785, 0.5033], ["O", 0.2753, 0.4953, 0.8734], ["O", 0.7958, 0.8835, 0.1742], ["Zn", 0.7866, 0.192, 0.9377], ["Zn", 0.4153, 0.5588, 0.8317], ["Zn", 0.1344, 0.4848, 0.2132], ["Zn", 0.2512, 0.3576, 0.4307], ["Zn", 0.0005, 0.7835, 0.8283], ["O", 0.6863, 0.6907, 0.8027], ["O", 0.0154, 0.9361, 0.2357], ["Zn", 0.3859, 0.2478, 0.6051], ["Mg", 0.5548, 0.7988, 0.7747], ["O", 0.5419, 0.9606, 0.7424], ["Zn", 0.3263, 0.7847, 0.2377], ["Zn", 0.1149, 0.6719, 0.6565], ["Zn", 0.817, 0.6516, 0.7128], ["Zn", 0.0708, 0.2141, 0.3227], ["Zn", 0.448, 0.736, 0.9859], ["O", 0.0067, 0.2997, 0.6804], ["O", 0.2796, 0.9582, 0.7943], ["O", 0.1781, 0.7776, 0.3045], ["Zn", 0.265, 0.7981, 0.8149], ["O", 0.9564, 0.723, 0.6865], ["Zn", 0.0702, 0.5411, 0.4371], ["O", 0.3304, 0.9497, 0.247], ["Zn", 0.0016, 0.2216, 0.8197], ["O", 0.9187, 0.2842, 0.3261], ["Zn", 0.1645, 0.7927, 0.0425], ["O", 0.879, 0.8062, 0.9344], ["O", 0.8795, 0.4195, 0.1448], ["O", 0.035, 0.9374, 0.824], ["O", 0.7768, 0.0198, 0.3745], ["O", 0.1442, 0.7281, 0.8914], ["Zn", 0.6519, 0.3392, 0.0533], ["O", 0.9194, 0.1432, 0.5091], ["Zn", 0.5235, 0.7753, 0.4452], ["O", 0.4332, 0.0276, 0.9937], ["Mg", 0.9626, 0.7701, 0.526], ["O", 0.9703, 0.544, 0.9266], ["Zn", 0.2756, 0.2512, 0.8438], ["Zn", 0.328, 0.9604, 0.0884], ["O", 0.0969, 0.683, 0.4986], ["O", 0.5337, 0.2524, 0.0964], ["Zn", 0.1363, 0.23, 0.6176], ["Zn", 0.8022, 0.1857, 0.3913], ["O", 0.3854, 0.7089, 0.3746], ["O", 0.7217, 0.021, 0.9397], ["Zn", 0.2434, 0.9502, 0.635]]}, "structure_after_r2scan": {"lattice_angstrom": [[12.657, -0.124, 0.059], [-0.124, 11.177, -0.102], [0.059, -0.102, 12.081]], "sites_fractional": [["O", 0.9008, 0.9959, 0.0308], ["O", 0.9586, 0.9254, 0.5521], ["O", 0.9049, 0.7549, 0.3744], ["Zn", 0.6402, 0.959, 0.3359], ["O", 0.1397, 0.139, 0.3686], ["Zn", 0.3762, 0.6673, 0.6188], ["O", 0.1413, 0.357, 0.5099], ["O", 0.759, 0.1918, 0.0832], ["O", 0.7164, 0.4488, 0.9541], ["O", 0.7362, 0.6408, 0.5778], ["Zn", 0.0352, 0.0237, 0.1091], ["O", 0.4345, 0.2176, 0.8466], ["Zn", 0.8266, 0.0145, 0.5479], ["Zn", 0.0392, 0.7124, 0.2835], ["Mg", 0.9849, 0.5056, 0.7028], ["Zn", 0.776, 0.2017, 0.6962], ["Zn", 0.6632, 0.7338, 0.1947], ["Zn", 0.4223, 0.0406, 0.83], ["Zn", 0.6264, 0.5421, 0.8591], ["Zn", 0.7574, 0.5232, 0.0978], ["Zn", 0.6517, 0.4509, 0.3304], ["Zn", 0.3071, 0.4463, 0.05], ["Zn", 0.3556, 0.5739, 0.302], ["O", 0.5428, 0.4663, 0.7331], ["Zn", 0.5504, 0.9464, 0.0595], ["Zn", 0.441, 0.2054, 0.0144], ["Zn", 0.3845, 0.0438, 0.3951], ["O", 0.5194, 0.72, 0.5846], ["Zn", 0.9928, 0.0083, 0.6929], ["O", 0.9215, 0.306, 0.9474], ["Zn", 0.6167, 0.2022, 0.2065], ["Zn", 0.2397, 0.4433, 0.6234], ["O", 0.2817, 0.4238, 0.3238], ["O", 0.6579, 0.2711, 0.3442], ["O", 0.8874, 0.107, 0.7939], ["O", 0.1671, 0.9731, 0.0386], ["Zn", 0.5893, 0.5634, 0.5927], ["O", 0.7577, 0.3003, 0.5652], ["O", 0.6747, 0.213, 0.8284], ["Zn", 0.0044, 0.4408, 0.0343], ["O", 0.5178, 0.971, 0.4487], ["O", 0.6036, 0.0319, 0.1932], ["Zn", 0.9242, 0.6607, 0.9783], ["O", 0.8273, 0.5001, 0.7347], ["O", 0.3731, 0.2269, 0.4427], ["O", 0.0201, 0.7387, 0.1023], ["O", 0.405, 0.6974, 0.784], ["O", 0.6357, 0.543, 0.1963], ["O", 0.3065, 0.2708, 0.0447], ["O", 0.7162, 0.037, 0.6534], ["Zn", 0.7474, 0.0131, 0.107], ["Zn", 0.9607, 0.3118, 0.5456], ["Zn", 0.409, 0.405, 0.4451], ["Zn", 0.058, 0.0589, 0.4876], ["O", 0.2591, 0.783, 0.6281], ["O", 0.7829, 0.5139, 0.3865], ["Zn", 0.7982, 0.478, 0.5589], ["Zn", 0.761, 0.6848, 0.4173], ["Zn", 0.9042, 0.4648, 0.3056], ["O", 0.791, 0.6901, 0.0593], ["Mg", 0.702, 0.7784, 0.9525], ["Mg", 0.1639, 0.0212, 0.8811], ["Zn", 0.1598, 0.5508, 0.8716], ["O", 0.6421, 0.7736, 0.3525], ["Zn", 0.5704, 0.0251, 0.5934], ["Zn", 0.1573, 0.2464, 0.0523], ["O", 0.5018, 0.5504, 0.9621], ["O", 0.148, 0.4335, 0.0804], ["O", 0.5742, 0.778, 0.0695], ["Mg", 0.2369, 0.7845, 0.4483], ["Mg", 0.8733, 0.92, 0.3306], ["O", 0.3456, 0.522, 0.542], ["O", 0.2799, 0.2882, 0.6887], ["O", 0.3185, 0.7903, 0.0777], ["Zn", 0.8931, 0.8242, 0.1213], ["Zn", 0.8911, 0.9386, 0.8783], ["O", 0.1499, 0.1956, 0.8901], ["Zn", 0.1723, 0.9792, 0.3088], ["Zn", 0.5267, 0.47, 0.1022], ["O", 0.2655, 0.9601, 0.4712], ["O", 0.1439, 0.5313, 0.7115], ["O", 0.9525, 0.4797, 0.5375], ["O", 0.3898, 0.5483, 0.1489], ["O", 0.1256, 0.0765, 0.6339], ["O", 0.556, 0.4505, 0.465], ["Zn", 0.6601, 0.0293, 0.812], ["Zn", 0.8453, 0.4221, 0.8663], ["O", 0.5329, 0.2001, 0.6143], ["Zn", 0.8841, 0.2763, 0.1433], ["O", 0.0323, 0.2017, 0.1308], ["O", 0.0474, 0.5344, 0.3024], ["Zn", 0.55, 0.2924, 0.7593], ["Zn", 0.612, 0.29, 0.5035], ["O", 0.2884, 0.462, 0.8882], ["O", 0.779, 0.8821, 0.2039], ["Zn", 0.8496, 0.1482, 0.9529], ["Zn", 0.4174, 0.5301, 0.8258], ["Zn", 0.1616, 0.4563, 0.2337], ["Zn", 0.2297, 0.2733, 0.4019], ["Zn", 0.0269, 0.7638, 0.8115], ["O", 0.6558, 0.7051, 0.8123], ["O", 0.0035, 0.9897, 0.2668], ["Zn", 0.3864, 0.2225, 0.6025], ["Mg", 0.5388, 0.7815, 0.7382], ["O", 0.5296, 0.9577, 0.7443], ["Zn", 0.3211, 0.8115, 0.2373], ["Zn", 0.1369, 0.6802, 0.6389], ["Zn", 0.7954, 0.6736, 0.731], ["Zn", 0.0103, 0.1708, 0.2943], ["Zn", 0.44, 0.6873, 0.0461], ["O", 0.0075, 0.322, 0.7045], ["O", 0.2853, 0.9698, 0.7895], ["O", 0.1716, 0.8043, 0.2925], ["Zn", 0.2836, 0.7943, 0.805], ["O", 0.9809, 0.6917, 0.6754], ["Zn", 0.0851, 0.5124, 0.4594], ["O", 0.3249, 0.9921, 0.2481], ["Zn", 0.0132, 0.2326, 0.8348], ["O", 0.8992, 0.2831, 0.3072], ["Zn", 0.1608, 0.7903, 0.0443], ["O", 0.8651, 0.77, 0.8604], ["O", 0.888, 0.4535, 0.1393], ["O", 0.0408, 0.9357, 0.8248], ["O", 0.7691, 0.0281, 0.3999], ["O", 0.1625, 0.7285, 0.8875], ["Zn", 0.6679, 0.2845, 0.9781], ["O", 0.9289, 0.1546, 0.5051], ["Zn", 0.5103, 0.7867, 0.4389], ["O", 0.4349, 0.0291, 0.9975], ["Mg", 0.9693, 0.7516, 0.5223], ["O", 0.9991, 0.5383, 0.8992], ["Zn", 0.2879, 0.2844, 0.8549], ["Zn", 0.3146, 0.9834, 0.0871], ["O", 0.1102, 0.6839, 0.4808], ["O", 0.5525, 0.2957, 0.089], ["Zn", 0.1352, 0.2465, 0.6475], ["Zn", 0.7962, 0.2066, 0.4063], ["O", 0.3746, 0.7276, 0.367], ["O", 0.6904, 0.9582, 0.9522], ["Zn", 0.2477, 0.9666, 0.6292]]}, "run_times": ["r²SCAN and HSE06 on the channel's crystal in our DFT code (4 atoms): 11 s on 16 vCPUs (Intel Xeon).", "melt, quench and vibrations of the glass with PET-MAD, 6 runs (140 atoms): 2,231 to 3,985 s each on 4 vCPUs (AMD EPYC).", "r²SCAN relaxation of the glass in our DFT code, 6 runs (140 atoms): 378 to 1,699 s each on 16 vCPUs (Intel Xeon).", "levels of the glass in our DFT code, once with HSE06 and twice with dielectric-dependent PBE0, 6 runs (140 atoms): 658 to 1,449 s each on 16 vCPUs (Intel Xeon).", "melt and quench of the insulator on the channel with PET-MAD, 10 runs (323 atoms): 1,175 to 2,957 s each on 16 vCPUs (AMD EPYC, Intel Xeon).", "r²SCAN relaxation of the stack in our DFT code, 10 runs (413 atoms): 501 to 1,701 s each on 16 vCPUs (Intel Xeon)."]}